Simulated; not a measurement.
{"material": "amorphous Zr₅₅Si₃₇La₈ oxide", "nominal_atomic_percent": {"La": 2.7, "O": 66.22, "Si": 12.5, "Zr": 18.58}, "how_its_cells_were_made": "The learned potential PET-MAD-S 1.6 cooled 6 melts of about 101 atoms (starting temperature 3500 to 4300 K) at 77 to 95 K/ps, with its pressure corrected to DFT's, to 45% of their starting temperature, and then to 300 K in a few ps. VASP, in r²SCAN+rVV10 without spin, then relaxed each glass's atoms and volume at 0 K. Springs kept the hot anions from pairing. So fast a quench leaves more disorder than a real glass has, and the composition may really crystallise or unmix.", "cell": "Number 3 of 6. One cell's values scatter about the glass's.", "atoms_in_the_cell": {"La": 2, "O": 67, "Si": 13, "Zr": 19}, "structure": {"method": "A learned potential's quench, last relaxed in r²SCAN+rVV10 by our DFT code.", "cubic_cell_side_angstrom": 10.92, "positions_angstrom": {"La": [[8.49, 5.32, 4.3], [9.2, 9.65, 3.43]], "O": [[10.72, 9.33, 1.61], [9.55, 4.05, 7.24], [4.74, 1.51, 3.95], [6.54, 8.58, 9.59], [7.91, 5.04, 2.0], [10.56, 0.54, 4.45], [1.94, 5.1, 10.82], [7.91, 7.6, 3.63], [10.45, 4.26, 1.67], [1.07, 0.79, 2.48], [5.51, 10.11, 5.45], [9.39, 5.96, 10.91], [3.18, 3.49, 4.37], [1.99, 5.14, 2.42], [3.13, 10.47, 6.44], [5.46, 8.13, 6.89], [5.17, 3.5, 10.4], [2.81, 6.92, 9.29], [2.07, 7.56, 1.12], [0.35, 8.96, 4.17], [8.83, 7.37, 8.21], [8.53, 1.73, 6.44], [9.57, 1.24, 2.01], [4.01, 2.18, 7.69], [5.28, 5.79, 8.01], [3.07, 1.89, 1.44], [7.02, 0.88, 0.37], [8.5, 3.45, 0.12], [7.57, 0.62, 4.15], [4.78, 0.41, 10.13], [9.35, 2.7, 4.06], [0.79, 2.95, 3.37], [1.12, 4.81, 6.2], [7.06, 3.18, 4.85], [8.72, 8.81, 0.14], [7.9, 9.02, 6.33], [2.16, 0.01, 9.12], [3.49, 6.75, 5.8], [0.4, 8.63, 10.02], [3.77, 9.06, 8.54], [6.51, 5.93, 10.13], [4.35, 8.6, 0.01], [6.98, 9.53, 2.23], [6.09, 10.6, 7.83], [5.26, 8.42, 3.68], [7.11, 3.26, 8.08], [10.88, 5.59, 3.88], [0.57, 5.37, 8.64], [2.86, 10.28, 3.87], [3.02, 4.45, 8.36], [10.06, 10.86, 10.31], [9.35, 1.98, 8.93], [6.4, 7.19, 1.43], [5.85, 5.49, 4.05], [0.86, 1.76, 10.84], [1.68, 8.53, 6.26], [0.04, 10.83, 7.31], [2.42, 7.65, 3.81], [0.91, 2.81, 7.79], [9.91, 7.19, 5.79], [4.92, 0.01, 1.74], [2.2, 10.33, 0.79], [4.13, 5.8, 1.14], [4.76, 4.12, 6.19], [1.96, 1.58, 5.56], [7.47, 6.39, 6.17], [5.62, 3.33, 2.06]], "Si": [[10.24, 9.36, 0.03], [8.58, 7.51, 6.64], [9.09, 4.71, 0.92], [0.22, 4.29, 7.49], [2.54, 5.98, 1.14], [2.09, 5.45, 9.25], [1.77, 0.99, 0.98], [8.14, 1.97, 4.88], [6.37, 9.51, 6.7], [8.59, 2.75, 7.71], [10.53, 1.71, 3.28], [0.59, 4.51, 2.85], [6.57, 7.97, 2.8]], "Zr": [[2.73, 3.33, 6.44], [4.08, 0.17, 8.14], [1.08, 10.49, 5.75], [4.92, 7.5, 9.08], [1.68, 9.08, 2.55], [5.05, 1.85, 0.67], [5.23, 3.58, 4.08], [3.65, 8.76, 5.34], [5.21, 3.8, 8.4], [1.08, 6.97, 5.19], [2.4, 8.97, 10.08], [2.71, 1.61, 3.69], [0.43, 1.05, 8.89], [8.86, 1.51, 0.14], [5.97, 5.18, 0.99], [5.37, 6.12, 5.99], [8.12, 7.19, 10.02], [5.74, 10.7, 3.55], [5.92, 9.81, 0.23]]}}, "density": {"method": "The volume that VASP's r²SCAN+rVV10 gave after the learned potential's quench.", "known_error": "It was 4% from the measured density (root mean square) in 45 oxide glasses and dense films.", "g_per_cm3": 4.4}, "thermal_conductivity": {"method": "Calculated by the harmonic theory of Allen and Feldman, in r²SCAN+rVV10 without spin, by our plane-wave PAW DFT code. That relaxed the cell's atoms again at its volume, to 0.003 eV/Å, and found its force constants by perturbation theory, at 500 eV and Γ. They were interpolated to 4×4×4 wavevectors, with the long-ranged forces of the Born charges. A mode's diffusivity sums its couplings to the others by the heat flux, and we gave that sum's delta function a Gaussian's standard deviation of 1.2 meV, which is four spacings of the lower half of the modes. The modes have Bose–Einstein statistics, and the structure is frozen at every temperature. Anharmonicity, the long free paths of sound waves, any electrons' heat and a film's interfaces are left out.", "known_error": "It usually reads low, and it failed its check on films. For about 55 bulk oxide glasses at room temperature, it gave a median 0.8 of the measured value, and 0.65 to 1.1 for eight in ten. About a quarter of those were measured as diffusivities, which we multiplied by our own heat capacities. For 19 oxide and nitride films the median was 0.8 too, but that range was 0.5 to 1.6, and it predicted the changes between one laboratory's films no better than assuming none. In–Zn and In–Ga–Zn oxides read 0.45 to 0.75, and no oxide of Hf or Zr could be checked. Other temperatures are nearly unchecked, and the cold values can be much lower still, as Si₃N₄'s was at 100 K.", "at_300_k_w_per_m_k": 0.856, "along_x_y_and_z_at_300_k_w_per_m_k": [0.866, 0.849, 0.853], "by_temperature_w_per_m_k": {"100 K": 0.42, "150 K": 0.589, "200 K": 0.709, "250 K": 0.794, "300 K": 0.856, "400 K": 0.936, "500 K": 0.982, "600 K": 1.01}}, "dielectric_response": {"method": "Perturbation theory in r²SCAN+rVV10 by our DFT code, on a shifted 2×2×2 mesh, with the ions' part from the harmonic modes at Γ. One soft mode can dominate that part in a cell.", "known_error": "These weren't themselves checked against measurements. In 356 oxide cells both constants were a median 2% above those of a method in VASP, whose static constant erred by about 25% against measured oxides. That one was 1.6 to 1.8 times too high for five of nine films with much La or Zr, and only 0.4 to 0.6 of the four highest measured constants, those of Nb₂O₅, SrTa₂O₆, LaLuO₃ and a bismuth borate.", "electronic_dielectric_constant": 3.68, "static_dielectric_constant": 14.1, "mean_born_charges_e": {"La": 4.19, "O": -2.22, "Si": 3.58, "Zr": 4.94}}, "run_times": ["r²SCAN+rVV10 relaxation, perturbation theory with a field and Allen–Feldman sums in our DFT code (101 atoms): 309 s on 16 vCPUs (AMD EPYC)."]}